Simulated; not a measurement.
{"formula": "SrFe2(PO4)2", "space_group": "P2_1/c", "property": "magnetic ground state among collinear orders", "method": {"name": "r²SCAN+U (U = 2.5 eV on Fe)", "program": "dft", "known_error": "On oxides and halides with a U in our tests, it told rightly whether a magnet has a net moment or is an antiferromagnet in 158 of 184, missed measured ordered moments by 0.3 μB on average, and gave an order to 10 of 11 that really have none. Its competing phases and elements may have used one too. Put on one zero, their energies agreed within 0.13 meV per atom in nine of ten, but about one magnetic run in fifty ended in another state."}, "notes": ["The moments are spins alone, and a site's is that within a sphere whose radius is about 0.4 of its atom's shortest bond.", "A label such as Fe1 counts that element's sites, in the structure's order.", "In our tests on oxides, the gap in r²SCAN with a U missed measured ones by 0.5 eV on average, and was about as often too wide as too narrow."], "caution": "Some of these results are doubtful; see the notes after them.", "values": {"magnetic_order": "antiferromagnetic", "kind_of_order_is_decided_in_this_method": true, "net_moment_μB_per_formula_unit": 0.0, "site_moments_μB": {"Fe1": [3.42, -3.42], "Fe2": [3.43, -3.43], "O4": [0.05, -0.05], "O5": [0.04, -0.04], "O6": [0.03, -0.03], "O8": [0.04, -0.04]}, "list_of_orders": [{"order": "the ground state's order (spins opposed in none of the Fe1–Fe2 pairs at 2.96 Å, all at 4.05 Å, none of the Fe1–Fe1 pairs at 4.59 Å and all at 5.63 Å)", "energy_meV_per_magnetic_atom": -3.0}, {"order": "spins opposed in all of the Fe1–Fe2 pairs at 2.96 Å, none at 4.05 Å, all of the Fe1–Fe1 pairs at 4.59 Å and all at 5.63 Å", "energy_meV_per_magnetic_atom": -2.7}, {"order": "spins opposed in 1/4 of the Fe1–Fe2 pairs at 2.96 Å, 3/4 at 4.05 Å, half of the Fe1–Fe1 pairs at 4.59 Å and half at 5.63 Å", "energy_meV_per_magnetic_atom": -2.5}, {"order": "parallel spins", "energy_meV_per_magnetic_atom": 0}]}, "structure": {"cell": {"a": 9.387, "b": 6.874, "c": 10.552, "beta": 109.57}, "sites": [["Sr", "4e", 0.1963, 0.1207, 0.4836], ["Fe", "4e", 0.2145, 0.6061, 0.665], ["Fe", "4e", 0.4187, 0.651, 0.3826], ["P", "4e", 0.0758, 0.6463, 0.3782], ["P", "4e", 0.4648, 0.1709, 0.3295], ["O", "4e", 0.0503, 0.684, 0.9623], ["O", "4e", 0.0722, 0.0826, 0.2274], ["O", "4e", 0.1532, 0.0159, 0.9797], ["O", "4e", 0.1919, 0.6956, 0.3059], ["O", "4e", 0.3634, 0.6536, 0.1412], ["O", "4e", 0.3904, 0.5131, 0.8621], ["O", "4e", 0.3935, 0.2062, 0.1768], ["O", "4e", 0.4347, 0.1584, 0.9142]], "relaxed_in": "r²SCAN+U (U = 2.5 eV on Fe)", "starting_structure": "a calculated one from the Materials Project"}, "ground_state": {"method": "r²SCAN+U", "program": "dft", "energy_above_hull_meV_per_atom": 0}, "notes_on_the_results": {"notes": ["By their coarse meshes of k-points, the list's energies can be several meV off.", "Spins are parallel out to 3.20 Å, and opposed in all of the Fe1–Fe2 pairs at 4.05 Å and in none of the Fe1–Fe1 pairs at 4.59 Å. The spins form alternating (1 0 −1) layers, 4.0 Å apart.", "This is the lowest state found from 53 collinear starts. The list's distances and energies, per Fe, are from rougher runs with fewer k-points, on the structure relaxed from parallel spins. With the full k-points, and relaxed only where that promised a gain, this state lies 3.0 meV per Fe below parallel spins. Relaxing this order promised next to no gain, so its structure is the one to which the parallel start relaxed. The list leaves out further states, from −2.5 up.", "The electrons with a U may settle in several states, and this is the lowest that a search found in this cell."]}}